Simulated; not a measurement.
{"formula": "Mn3Ni0.75Cu0.25N", "space_group": "Pm-3m", "property": "random alloy", "of": {"alloy": "Mn3Ni1-xCuxN", "x": 0.25}, "method": {"name": "r²SCAN on a special quasirandom cell of 80 atoms, at 0 K and without the entropy of mixing", "program": "The DFT code, and icet 4.0 for the arrangement", "known_error": "We have no test on such alloys, and in our tests on eight alloys of two metals, the mixing energy missed the measured or fitted one by 17 meV per atom on average, and by 48 in Cu–Au."}, "notes": ["In our tests two codes' mixing energies differed by up to 1.3 meV per atom, which here would be 0.03 eV in the interaction parameter.", "In our tests on metals, r²SCAN made strong magnets' moments 14% too large on average, and gave moments to many that have no magnetic order, which can also shift a mixing energy.", "Without a U, r²SCAN's gap in a compound with moments on an open d shell can be several times too narrow, or missing.", "The cell holds only 4 Cu atoms, so it is a rough stand-in for a random alloy.", "The distances are means over each shared site's 12 nearest atoms."], "values": {"mixing_energy_meV_per_atom": -6.1, "interaction_parameter_eV_per_shared_site": -0.164, "formation_energy_eV_per_atom": -0.356, "net_spin_moment_μB_per_atom": 0.0, "mean_sizes_of_spin_moments_in_atomic_spheres_μB": {"Mn": 3.05, "Ni": 0.46}, "density_g_per_cm3": 6.73, "volume_Å3_per_atom": 11.78, "volume_above_vegards_law_percent": -0.2, "mean_nearest_neighbour_distances_Å": {"Mn–Ni": 2.75, "Mn–Cu": 2.78}}, "structure": {"cell": {"a": 3.891}, "sites": [["Mn", "3c", 0, 0.5, 0.5], [{"Ni": 0.75, "Cu": 0.25}, "1a", 0, 0, 0], ["N", "1b", 0.5, 0.5, 0.5]], "relaxed_in": "r²SCAN", "starting_structure": "one between the relaxed Mn3NiN and Mn3CuN, both begun in the structure of Mn3NiN, which is a measured one from the Crystallography Open Database"}, "ground_state": {"method": "r²SCAN", "program": "dft", "energy_above_hull_meV_per_atom": 43}, "notes_on_the_results": {"notes": ["By a learned potential, Mn3NiN would distort in this structure and gain 11 meV per atom. Its energy and volume leave that out, while the alloy's cell was free to distort, so the mixing energy may be too low, and the departure from Vegard's law may be the distortion's.", "By a learned potential, Mn3CuN would distort in this structure and gain 2 meV per atom. Its energy and volume leave that out, while the alloy's cell was free to distort, so the mixing energy may be too low, and the departure from Vegard's law may be the distortion's.", "Among measured and predicted phases the hull is of Mn3N2 (I4/mmm), MnNi (Pm-3m), Mn2Cu (I4/mmm) and Mn4N (Pm-3m), and lies 49 meV per atom below the end members in this structure, from which the mixing energy is taken.", "The mixing energy takes the end members on the cell's own k-points, and would be −6.1 meV per atom with them on their usual meshes. In our tests on small cells of metals, the k-points left errors of up to 4 meV per atom in the mixing energy.", "The cell's spins were started in the antiferromagnetic order that was found for Mn3NiN. Another cell, which was started in Mn3CuN's order, gave a mixing energy of 13.5 meV per atom, at x = 0.25. No other start was tried, so a lower state may exist, and a real alloy's spins may be disordered. The mixing energy is taken from each end member's own lowest state, which for Mn3CuN is ferromagnetic.", "The structure is the supercell's average, in Mn3NiN's symmetry, and the atoms lie up to 0.33 Å from its sites. A learned potential took the relaxation's first steps, and DFT finished it.", "The formation energy is relative to antiferromagnetic δ-Mn (lower in r²SCAN than its usual form), fcc Cu, ferromagnetic fcc Ni and N₂ molecules."]}, "run_times": {"this_property": ["r²SCAN single point, 9 runs (spin-polarised): from 3 s (5 atoms, 864 k-points, light settings) to 14 s (10 atoms, 432 k-points, light settings) on 4 vCPUs (AMD EPYC), summing to 76 s.", "r²SCAN single point (10 atoms, 810 k-points, spin-polarised): 12 s on 16 vCPUs (AMD EPYC).", "r²SCAN relaxation (5 atoms, 686 k-points, spin-polarised, 5 steps): 8 s on 4 vCPUs (AMD EPYC).", "r²SCAN relaxation, 3 runs (10 atoms, spin-polarised, 6 steps): from 12 s (7×7×7 k-mesh) to 14 s (300 k-points) on 16 vCPUs (AMD EPYC), summing to 39 s.", "r²SCAN single point (5 atoms, 686 k-points, spin-polarised, light settings): 9 s on 4 vCPUs (AMD EPYC).", "r²SCAN single point with band energies (10 atoms, 810 k-points, bands at 175 k-points, spin-polarised): 20 s on 16 vCPUs (AMD EPYC).", "The learned potential PET-OMat, first guess at the structure, which DFT may not use (5 atoms): 9 s on 4 vCPUs (Intel Xeon).", "r²SCAN single point, 11 runs (spin-polarised): from 8 s (5 atoms, 256 k-points) to 42 s (10 atoms, 432 k-points, light settings) on 4 vCPUs (Intel Xeon), summing to 3.6 min.", "r²SCAN single point, 4 runs (spin-polarised): from 8 s (10 atoms, 1,000 k-points) to 30 min (80 atoms, 5×5×5 k-mesh) on 16 vCPUs, summing to 41 min.", "r²SCAN relaxation (5 atoms, 686 k-points, spin-polarised, 6 steps): 16 s on 4 vCPUs (Intel Xeon).", "r²SCAN relaxation, 4 runs (spin-polarised): from 13 s (10 atoms, 294 k-points, 6 steps) to 13 min (80 atoms, 48 k-points, 2 steps) on 16 vCPUs, summing to 21 min.", "r²SCAN single point with band energies (5 atoms, 2,048 k-points, bands at 140 k-points, spin-polarised): 30 s on 4 vCPUs (Intel Xeon).", "The learned potential PET-OMat, relaxations of the shaken end members, with the choice of their supercell, 2 runs (80 atoms): 2.1 to 3.7 min each on 4 vCPUs (AMD EPYC).", "icet and the learned potential PET-OMat, search for a special quasirandom structure, and its relaxation to start DFT from, 2 runs (80 atoms): 43 to 89 s each on 4 vCPUs (AMD EPYC).", "r²SCAN relaxation, unconverged, 3 runs (80 atoms, 48 k-points, spin-polarised): from 14 min to 30 min (both of those: 7 steps) on 16 vCPUs, summing to 69 min.", "Together these used 36 vCPU-hours.", "Its runs, timed or not, include those on its pure end members."]}}